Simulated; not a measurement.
{"formula": "HfFeAs", "space_group": "Pnma", "property": "magnetic ordering temperature, exchange couplings and magnons", "method": {"name": "r²SCAN linear response, with a classical Monte Carlo", "program": "The DFT code and UppASD 6.0.2"}, "notes": ["The spins are turned slightly, with all the electrons free to relax, and the energy is mapped on E = −Σ J e·e over pairs of unit vectors, so a positive J favours parallel spins.", "The Curie–Weiss temperature is much rougher than an ordering temperature, and can have the wrong sign where couplings compete.", "A coupling's neighbours are the number of such pairs that an atom of its first site has, on average.", "The values leave out spin–orbit coupling.", "The remaining notes are on the crystal's structure and ground state.", "r²SCAN puts the magnetic metals Cr, Fe and Co too low in energy beside many of their compounds, so one that has been made can seem unstable, most of all where that element is among its competing phases.", "r²SCAN can give a metal moments that are too large, or that the real one lacks, and can choose the wrong order."], "caution": "Some of these results are doubtful; see the notes after them.", "values": {"neel_temperature_K": 456, "mean_field_temperature_K": 902, "curie_weiss_temperature_K": 463, "model_keeps_the_order": true, "magnon_bandwidth_meV": 380, "fastest_magnon_speed_km_per_s": 39, "slowest_magnon_speed_km_per_s": 16, "mean_spins_with_what_they_induce_μB": {"Fe": 2.24}, "chief_couplings": [{"pair": "Fe–Fe", "distance_Å": 2.68, "neighbours": 2, "spins": "parallel", "J_meV": 85.2}, {"pair": "Fe–Fe", "distance_Å": 3.66, "neighbours": 2, "spins": "parallel", "J_meV": 10.0}, {"pair": "Fe–Fe", "distance_Å": 4.38, "neighbours": 2, "spins": "opposed", "J_meV": -15.9}, {"pair": "Fe–Fe", "distance_Å": 4.57, "neighbours": 4, "spins": "opposed", "J_meV": 15.6}, {"pair": "Fe–Fe", "distance_Å": 5.25, "neighbours": 2, "spins": "parallel", "J_meV": 7.8}, {"pair": "Fe–Fe", "distance_Å": 5.71, "neighbours": 4, "spins": "opposed", "J_meV": -17.4}]}, "structure": {"cell": {"a": 6.539, "b": 3.659, "c": 7.776}, "sites": [["Hf", "4c", 0.0383, 0.25, 0.17], ["Fe", "4c", 0.1308, 0.25, 0.5622], ["As", "4c", 0.2618, 0.25, 0.8695]], "relaxed_in": "r²SCAN", "starting_structure": "a calculated one from the Materials Project"}, "ground_state": {"method": "r²SCAN", "program": "dft", "energy_above_hull_meV_per_atom": 103, "magnetic_order": "antiferromagnetic"}, "notes_on_the_results": {"notes": ["In this calculation it is a metal.", "All of one atom's couplings add up to: Fe +233 meV. In such a sum each counts as positive where it favours this order. The model fades them out between 12 and 24 Å, and each sum is of the faded ones, though the chief couplings are given whole. In the model, parallel spins lie 57 meV per spin above this order, with the structure held.", "In the model this order is stable against every small turn, so no spiral, canting or other order lies lower.", "Couplings that oppose this order cancel 40% of those that favour it. The Monte Carlo's figure is sensitive to errors in that share.", "The magnons are from linear spin-wave theory without anisotropy. The higher magnons would be broadened by the electrons' spin flips.", "The response is on a k-mesh of 500 points, with a smearing of 0.1 eV.", "A metal's distant couplings converge slowly. In our test on 142 metals of up to 16 atoms, by the force theorem, a k-mesh 1.5 times as fine, with the couplings faded out by 36 Å, changed the mean-field temperature by a median 1%. It changed those stiffnesses and magnon speeds that we would give as values by a median 3%, and one in ten by over 14%, and it reversed the order's stability against small turns in 9 of the metals.", "The remaining notes are on the crystal's structure and ground state.", "Another structure of this formula, one built by analogy with a form of HfRuAs, in space group P-62m, lies 21 meV per atom below the crystal."]}, "run_times": {"this_property": ["r²SCAN single point (12 atoms, 84 k-points, spin-polarised, light settings): 17 s on 4 vCPUs (AMD EPYC).", "r²SCAN single point with exchange couplings (12 atoms, 500 k-points, spin-polarised): 13 min on 16 vCPUs (Intel Xeon).", "UppASD, classical Heisenberg Monte Carlo temperature scan with the model's ground state and spin waves (4 spins and 2,476 couplings per cell, supercells of some thousands of spins): 6.6 min on 4 vCPUs (AMD EPYC).", "Together these used 3.9 vCPU-hours."]}}